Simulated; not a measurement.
{"material": "amorphous B₁O₀.₉₁N₀.₃₉ on InAs", "family": "amorphous insulators on silicon, germanium and other cubic channels", "design": {"channel": "InAs", "host": "B", "guest": null, "share": 0.3, "nitrogen": 0.3}, "what": "one periodic stack of amorphous B₁O₀.₉₁N₀.₃₉ and InAs(001), with two interfaces", "formula": "In48As40B91N39O90", "method": "A stack is periodic, with two abrupt interfaces on InAs(001), and has no native oxide, interlayer, hydrogen or fixed charge. Both of the channel's faces end in In. The insulator has just enough extra anions to take the electrons of the faces' cut bonds. The insulator was melted and quenched between the faces by the learned potential PET-MAD, with every mass set to 25 u, under restraints that keep the channel whole, its back bonds free of anions, the anions apart and the film unpolarised. Then r²SCAN relaxed it for up to about eight steps at one k-point, with the channel's inner planes held, and lined up the two sides by the potentials at their atoms. The insulator's edges are medians over 6 cells of the glass alone, which PET-MAD quenched and r²SCAN relaxed. They are from PBE0 with 1/ε∞ of exact exchange, in one snapshot of PET-MAD's zero-point and 300 K vibrations. The channel's edges are HSE06's at r²SCAN's lattice, with the valence edge raised as spin–orbit coupling raises r²SCAN's. The code is our DFT code, but for the channel's lattice and spin–orbit shift and the glass's ε∞, which are VASP's.", "check_against_measurements": {"summary": "This method failed its check, against internal photoemission from one group on 12 channels and photoemission from seven groups on silicon. Between channels, a change in the insulator's conduction edge over the channel's valence edge was 0.68 eV off (root mean square), where 0.5 was allowed and predicting no change gives 0.70. A change of insulator was 0.69 eV off for electrons, against 0.64, and 0.87 for holes, against 0.92. Without silica, both were about twice as far off as predicting no change. Against internal photoemission, the conduction edges of insulators other than silica lay 0.5 eV too low on silicon, on average, and 0.5 eV too high on germanium. Barriers for holes were 0.7 eV too high on average, and Al₂O₃'s and HfO₂'s on silicon 0.9 to 2.3 eV too high. Nine of the alloy channels weren't compared, SiGe among them. The channel's gap, which the barrier for electrons subtracts, is unchecked, as are the density, the permittivity and the bonds.", "properties": {}}, "caveats": ["The potential feels no long-range field, and it sets where the ions near the interface end up, and so the interface's dipole. Melting eight pairs again in r²SCAN moved their mean barriers by up to 0.7 eV, and the standard errors leave that out.", "A stack has a gap if r²SCAN gives it over 0.3 eV at its one k-point. The others are averaged in, and the mean is unsound if they are the majority.", "By our own rule, a cell is partly crystallised if its cations' strongest Bragg peak is over half a perfect crystal's. Glassy ones have 0.15 to 0.4 of it, and some lie between.", "The hybrid's gaps of these glasses can miss those of real films by about 2 eV either way. Silica's is 9.9 eV against a measured 8.9 (Afanas'ev and Stesmans, 2000)."], "this_stack": {"electron_barrier_ev": null, "hole_barrier_ev": null, "r2scan_gap_at_one_k_point_ev": 0.05}, "mean_of_all_stacks": {"electron_barrier_ev": null, "hole_barrier_ev": null, "percent_with_a_gap": 10.0}, "partly_crystallised": false, "strongest_bragg_peak_of_the_cations": 0.117, "mean_atom_of_the_channel_faces": {"bonds_to_insulator_anions": 2.5, "bonds_to_insulator_cations": 0.125, "bonds_along_the_face": 0.0, "share_with_under_four_bonds": 0.0}, "largest_force_left_ev_angstrom": 0.186, "quench_ps": 13.8, "structure_from_learned_potential": {"lattice_angstrom": [[12.219, 0.0, 0.0], [0.0, 12.219, 0.0], [0.0, 0.0, 35.632]], "sites_fractional": [["In", 0.0191, 0.0298, 0.4358], ["In", 0.2509, 0.2722, 0.4366], ["In", 0.9689, 0.4789, 0.4258], ["In", 0.2756, 0.7794, 0.4161], ["In", 0.5012, 0.003, 0.4135], ["In", 0.7557, 0.2503, 0.422], ["In", 0.5014, 0.5376, 0.4268], ["In", 0.7258, 0.7725, 0.448], ["As", 0.1241, 0.3767, 0.3872], ["As", 0.3668, 0.1426, 0.3842], ["As", 0.1238, 0.8961, 0.3865], ["As", 0.3752, 0.6299, 0.3779], ["As", 0.6296, 0.394, 0.3886], ["As", 0.8849, 0.1211, 0.3861], ["As", 0.6436, 0.8704, 0.3844], ["As", 0.8602, 0.6403, 0.3948], ["In", 0.0037, 0.2506, 0.3426], ["In", 0.2545, 0.0082, 0.3413], ["In", 0.9986, 0.7512, 0.3462], ["In", 0.246, 0.496, 0.3413], ["In", 0.5043, 0.2577, 0.3437], ["In", 0.7558, 0.0027, 0.342], ["In", 0.5103, 0.7576, 0.3411], ["In", 0.7578, 0.5115, 0.3438], ["As", 0.125, 0.125, 0.3], ["As", 0.375, 0.375, 0.3], ["As", 0.125, 0.625, 0.3], ["As", 0.375, 0.875, 0.3], ["As", 0.625, 0.125, 0.3], ["As", 0.875, 0.375, 0.3], ["As", 0.625, 0.625, 0.3], ["As", 0.875, 0.875, 0.3], ["In", 0.0, 0.0, 0.2572], ["In", 0.25, 0.25, 0.2572], ["In", 0.0, 0.5, 0.2572], ["In", 0.25, 0.75, 0.2572], ["In", 0.5, 0.0, 0.2572], ["In", 0.75, 0.25, 0.2572], ["In", 0.5, 0.5, 0.2572], ["In", 0.75, 0.75, 0.2572], ["As", 0.125, 0.375, 0.2143], ["As", 0.375, 0.125, 0.2143], ["As", 0.125, 0.875, 0.2143], ["As", 0.375, 0.625, 0.2143], ["As", 0.625, 0.375, 0.2143], ["As", 0.875, 0.125, 0.2143], ["As", 0.625, 0.875, 0.2143], ["As", 0.875, 0.625, 0.2143], ["In", 0.0, 0.25, 0.1715], ["In", 0.25, 0.0, 0.1715], ["In", 0.0, 0.75, 0.1715], ["In", 0.25, 0.5, 0.1715], ["In", 0.5, 0.25, 0.1715], ["In", 0.75, 0.0, 0.1715], ["In", 0.5, 0.75, 0.1715], ["In", 0.75, 0.5, 0.1715], ["As", 0.125, 0.125, 0.1286], ["As", 0.375, 0.375, 0.1286], ["As", 0.125, 0.625, 0.1286], ["As", 0.375, 0.875, 0.1286], ["As", 0.625, 0.125, 0.1286], ["As", 0.875, 0.375, 0.1286], ["As", 0.625, 0.625, 0.1286], ["As", 0.875, 0.875, 0.1286], ["In", 0.0078, 0.9933, 0.0891], ["In", 0.2422, 0.2546, 0.0853], ["In", 0.9996, 0.5001, 0.0855], ["In", 0.2468, 0.75, 0.0869], ["In", 0.5029, 0.9974, 0.0866], ["In", 0.7451, 0.2546, 0.0898], ["In", 0.4886, 0.5125, 0.0891], ["In", 0.7449, 0.7534, 0.0854], ["As", 0.0972, 0.3585, 0.0386], ["As", 0.381, 0.1302, 0.0465], ["As", 0.1234, 0.8727, 0.0429], ["As", 0.3601, 0.6167, 0.0416], ["As", 0.6109, 0.3793, 0.0512], ["As", 0.8723, 0.1201, 0.0544], ["As", 0.6208, 0.8768, 0.0371], ["As", 0.8705, 0.6271, 0.0428], ["In", 0.9463, 0.2312, 0.9978], ["In", 0.2523, 0.0102, 0.0077], ["In", 0.9713, 0.7755, 0.0022], ["In", 0.2449, 0.4673, 0.0031], ["In", 0.5123, 0.2492, 0.0057], ["In", 0.7549, 0.0227, 0.0042], ["In", 0.4603, 0.7672, 0.0031], ["In", 0.7489, 0.4768, 0.0104], ["B", 0.3506, 0.2355, 0.8203], ["B", 0.253, 0.0695, 0.8027], ["N", 0.0145, 0.7267, 0.7123], ["B", 0.4456, 0.7827, 0.5321], ["B", 0.3624, 0.8578, 0.942], ["B", 0.0931, 0.4726, 0.6636], ["N", 0.1257, 0.7919, 0.8682], ["O", 0.6035, 0.3659, 0.7973], ["B", 0.1763, 0.8366, 0.6464], ["N", 0.9131, 0.3828, 0.576], ["N", 0.866, 0.0311, 0.6862], ["B", 0.205, 0.7127, 0.8638], ["N", 0.3784, 0.0353, 0.6824], ["N", 0.2409, 0.4023, 0.599], ["N", 0.9647, 0.9161, 0.7337], ["B", 0.6141, 0.4168, 0.8318], ["O", 0.9428, 0.6794, 0.6122], ["O", 0.3616, 0.5098, 0.5597], ["B", 0.6206, 0.5953, 0.7151], ["O", 0.4912, 0.5504, 0.6435], ["O", 0.3567, 0.3007, 0.7013], ["B", 0.3495, 0.4468, 0.4779], ["O", 0.824, 0.411, 0.516], ["N", 0.7505, 0.7066, 0.6254], ["B", 0.2763, 0.7132, 0.6923], ["O", 0.1818, 0.0399, 0.9092], ["B", 0.0435, 0.1943, 0.5021], ["N", 0.1989, 0.6292, 0.7004], ["O", 0.7123, 0.4029, 0.5702], ["O", 0.8801, 0.3442, 0.4566], ["B", 0.4391, 0.9395, 0.5798], ["N", 0.0609, 0.4926, 0.8903], ["B", 0.4221, 0.0244, 0.6447], ["N", 0.5441, 0.0036, 0.8909], ["N", 0.0638, 0.3518, 0.8338], ["B", 0.8588, 0.7354, 0.5213], ["B", 0.2679, 0.5018, 0.579], ["O", 0.2082, 0.6775, 0.5263], ["O", 0.0526, 0.5084, 0.4782], ["B", 0.5533, 0.6437, 0.6488], ["O", 0.4217, 0.1978, 0.5242], ["O", 0.2595, 0.698, 0.4655], ["N", 0.5193, 0.4488, 0.8528], ["B", 0.6279, 0.9714, 0.59], ["O", 0.7647, 0.9285, 0.5358], ["B", 0.609, 0.3153, 0.6482], ["B", 0.9327, 0.9897, 0.9601], ["O", 0.7194, 0.4371, 0.8443], ["N", 0.7457, 0.9681, 0.87], ["B", 0.9674, 0.2756, 0.8314], ["B", 0.055, 0.1, 0.8107], ["B", 0.5785, 0.1343, 0.4712], ["O", 0.8857, 0.0901, 0.965], ["O", 0.3586, 0.8923, 0.9793], ["B", 0.7219, 0.1619, 0.5203], ["O", 0.909, 0.1606, 0.6365], ["O", 0.4475, 0.5952, 0.9004], ["B", 0.1185, 0.0375, 0.9406], ["B", 0.7993, 0.6345, 0.8827], ["B", 0.6444, 0.9875, 0.8796], ["O", 0.0246, 0.0141, 0.7887], ["B", 0.1265, 0.3754, 0.5986], ["N", 0.4855, 0.2666, 0.9495], ["B", 0.8729, 0.1234, 0.711], ["N", 0.8116, 0.3261, 0.9747], ["B", 0.1624, 0.6707, 0.5604], ["B", 0.0414, 0.7291, 0.609], ["B", 0.7427, 0.6637, 0.6636], ["N", 0.1178, 0.1244, 0.5237], ["B", 0.7609, 0.9771, 0.501], ["O", 0.3297, 0.9172, 0.9132], ["N", 0.2393, 0.4126, 0.4862], ["B", 0.54, 0.4507, 0.6486], ["B", 0.3743, 0.3021, 0.9486], ["N", 0.4123, 0.326, 0.8077], ["B", 0.1224, 0.6323, 0.9543], ["O", 0.4794, 0.8247, 0.4991], ["B", 0.8151, 0.4027, 0.5543], ["B", 0.8765, 0.2447, 0.6596], ["O", 0.1403, 0.8371, 0.7534], ["N", 0.6345, 0.6427, 0.6782], ["B", 0.9924, 0.322, 0.5539], ["N", 0.9433, 0.898, 0.861], ["O", 0.0547, 0.0557, 0.5832], ["O", 0.3038, 0.2889, 0.919], ["O", 0.8771, 0.3502, 0.6453], ["N", 0.2854, 0.1431, 0.4773], ["B", 0.6538, 0.7664, 0.6132], ["O", 0.522, 0.5881, 0.7321], ["O", 0.7101, 0.5542, 0.7339], ["B", 0.0699, 0.4202, 0.864], ["N", 0.3639, 0.107, 0.8947], ["B", 0.1964, 0.9368, 0.7563], ["B", 0.2871, 0.0214, 0.7032], ["N", 0.3512, 0.4977, 0.716], ["O", 0.7472, 0.2227, 0.5517], ["N", 0.3752, 0.9724, 0.612], ["O", 0.7213, 0.9322, 0.47], ["B", 0.1002, 0.4186, 0.8011], ["O", 0.5545, 0.6995, 0.4535], ["O", 0.206, 0.573, 0.9581], ["O", 0.3828, 0.6954, 0.7041], ["B", 0.4566, 0.5546, 0.8621], ["B", 0.9272, 0.4696, 0.7689], ["O", 0.8901, 0.5962, 0.894], ["O", 0.9654, 0.7564, 0.5116], ["O", 0.7814, 0.7039, 0.4969], ["B", 0.8936, 0.3461, 0.4948], ["B", 0.2604, 0.9814, 0.6025], ["N", 0.3342, 0.239, 0.6354], ["O", 0.401, 0.4004, 0.4482], ["B", 0.3797, 0.6789, 0.9082], ["O", 0.3412, 0.3473, 0.9823], ["O", 0.9078, 0.1072, 0.747], ["O", 0.5331, 0.9971, 0.5718], ["O", 0.5517, 0.7307, 0.6245], ["B", 0.252, 0.5446, 0.8269], ["O", 0.4069, 0.8502, 0.5599], ["B", 0.0449, 0.8245, 0.7339], ["B", 0.9104, 0.0542, 0.6498], ["B", 0.2966, 0.3167, 0.615], ["O", 0.0487, 0.4148, 0.6251], ["B", 0.8219, 0.4193, 0.9474], ["B", 0.7516, 0.8456, 0.5609], ["O", 0.9725, 0.9729, 0.6341], ["O", 0.8596, 0.2284, 0.6971], ["O", 0.1609, 0.1181, 0.8187], ["O", 0.2404, 0.0359, 0.569], ["N", 0.4971, 0.3441, 0.6568], ["B", 0.9518, 0.5004, 0.9021], ["B", 0.4192, 0.4182, 0.8338], ["O", 0.4091, 0.5289, 0.4961], ["O", 0.0263, 0.9719, 0.9405], ["O", 0.0935, 0.7456, 0.5753], ["O", 0.0313, 0.5604, 0.6733], ["N", 0.1854, 0.4322, 0.6784], ["O", 0.2985, 0.2584, 0.8546], ["B", 0.0824, 0.6403, 0.6953], ["B", 0.5292, 0.2182, 0.5315], ["O", 0.3445, 0.1339, 0.8038], ["N", 0.204, 0.0084, 0.7253], ["O", 0.6637, 0.2215, 0.6407], ["B", 0.7216, 0.2503, 0.9642], ["B", 0.1775, 0.1346, 0.4887], ["N", 0.3542, 0.5131, 0.8417], ["O", 0.7615, 0.5094, 0.954], ["B", 0.9657, 0.0133, 0.7564], ["O", 0.9643, 0.9219, 0.476], ["O", 0.2484, 0.9646, 0.7898], ["O", 0.8558, 0.473, 0.7989], ["B", 0.1961, 0.7355, 0.4929], ["B", 0.6152, 0.6702, 0.8554], ["O", 0.1949, 0.4731, 0.8031], ["O", 0.4433, 0.6732, 0.5401], ["O", 0.5213, 0.6537, 0.8422], ["O", 0.0924, 0.7627, 0.6409], ["B", 0.8972, 0.9244, 0.7007], ["B", 0.4826, 0.0993, 0.8896], ["O", 0.4279, 0.8487, 0.4369], ["O", 0.1306, 0.8264, 0.4888], ["O", 0.9759, 0.1684, 0.8247], ["O", 0.4841, 0.3703, 0.7449], ["B", 0.3928, 0.2908, 0.6653], ["O", 0.8654, 0.3151, 0.8386], ["O", 0.2008, 0.6406, 0.8342], ["B", 0.401, 0.575, 0.5311], ["B", 0.621, 0.1168, 0.6334], ["O", 0.1876, 0.5803, 0.5823], ["B", 0.8412, 0.7101, 0.5989], ["B", 0.2428, 0.5134, 0.6981], ["O", 0.4734, 0.0885, 0.4713], ["B", 0.0372, 0.8455, 0.8631], ["N", 0.8321, 0.6434, 0.6892], ["B", 0.4174, 0.5949, 0.718], ["B", 0.5644, 0.2442, 0.9212], ["B", 0.4915, 0.0867, 0.6928], ["N", 0.5282, 0.0744, 0.6519], ["O", 0.6786, 0.1759, 0.9899], ["N", 0.9749, 0.2834, 0.5162], ["B", 0.0174, 0.8369, 0.4915], ["N", 0.7112, 0.6832, 0.8715], ["O", 0.6813, 0.0542, 0.6085], ["B", 0.0653, 0.9878, 0.6132], ["N", 0.1696, 0.9388, 0.6243], ["O", 0.256, 0.8089, 0.6715], ["O", 0.2852, 0.7034, 0.8916], ["O", 0.5607, 0.2813, 0.5617], ["B", 0.3904, 0.1401, 0.4923], ["O", 0.6316, 0.1343, 0.4385], ["O", 0.652, 0.423, 0.6455], ["N", 0.8239, 0.7529, 0.5615], ["B", 0.4856, 0.7863, 0.4624], ["O", 0.9006, 0.5182, 0.7364], ["O", 0.038, 0.6916, 0.9555], ["O", 0.7909, 0.09, 0.5036], ["O", 0.6751, 0.2611, 0.9295], ["B", 0.9078, 0.7321, 0.6939], ["O", 0.1468, 0.0919, 0.9728], ["O", 0.0311, 0.4269, 0.7712], ["B", 0.1389, 0.0728, 0.5583], ["B", 0.8131, 0.4067, 0.8259], ["B", 0.2924, 0.022, 0.9053], ["B", 0.3212, 0.2194, 0.889], ["B", 0.8447, 0.934, 0.8643], ["B", 0.8134, 0.5689, 0.72], ["B", 0.1467, 0.4662, 0.4822], ["O", 0.8667, 0.832, 0.6827], ["B", 0.397, 0.388, 0.7214], ["N", 0.0859, 0.1722, 0.464], ["O", 0.092, 0.3075, 0.5712], ["B", 0.6709, 0.3019, 0.5623], ["O", 0.5361, 0.1193, 0.7228], ["O", 0.4086, 0.752, 0.9391], ["O", 0.5347, 0.2034, 0.8869], ["N", 0.6699, 0.8601, 0.5895], ["O", 0.9042, 0.4166, 0.9214], ["B", 0.5018, 0.3473, 0.7811], ["O", 0.8793, 0.9036, 0.9784], ["N", 0.6132, 0.1803, 0.5061], ["B", 0.9358, 0.3834, 0.6157]]}, "structure_after_r2scan": {"lattice_angstrom": [[12.219, 0.0, 0.0], [0.0, 12.219, 0.0], [0.0, 0.0, 35.632]], "sites_fractional": [["In", 0.0199, 0.023, 0.4367], ["In", 0.2488, 0.2563, 0.4357], ["In", 0.9709, 0.472, 0.4271], ["In", 0.274, 0.7683, 0.4127], ["In", 0.4951, 0.9954, 0.4122], ["In", 0.7588, 0.2447, 0.4229], ["In", 0.4955, 0.5296, 0.4283], ["In", 0.7317, 0.7593, 0.4453], ["As", 0.124, 0.3716, 0.3873], ["As", 0.3661, 0.1389, 0.3825], ["As", 0.1235, 0.8921, 0.3859], ["As", 0.38, 0.6209, 0.3755], ["As", 0.6305, 0.3904, 0.3901], ["As", 0.887, 0.1163, 0.386], ["As", 0.6421, 0.8675, 0.3837], ["As", 0.8646, 0.634, 0.3941], ["In", 0.0021, 0.2494, 0.3431], ["In", 0.2522, 0.0052, 0.3411], ["In", 0.9984, 0.7495, 0.3462], ["In", 0.2425, 0.4927, 0.3417], ["In", 0.5058, 0.2581, 0.3445], ["In", 0.7541, 0.0018, 0.3426], ["In", 0.5099, 0.7569, 0.341], ["In", 0.7559, 0.5085, 0.3445], ["As", 0.125, 0.125, 0.3], ["As", 0.375, 0.375, 0.3], ["As", 0.125, 0.625, 0.3], ["As", 0.375, 0.875, 0.3], ["As", 0.625, 0.125, 0.3], ["As", 0.875, 0.375, 0.3], ["As", 0.625, 0.625, 0.3], ["As", 0.875, 0.875, 0.3], ["In", 0.0, 0.0, 0.2572], ["In", 0.25, 0.25, 0.2572], ["In", 0.0, 0.5, 0.2572], ["In", 0.25, 0.75, 0.2572], ["In", 0.5, 0.0, 0.2572], ["In", 0.75, 0.25, 0.2572], ["In", 0.5, 0.5, 0.2572], ["In", 0.75, 0.75, 0.2572], ["As", 0.125, 0.375, 0.2143], ["As", 0.375, 0.125, 0.2143], ["As", 0.125, 0.875, 0.2143], ["As", 0.375, 0.625, 0.2143], ["As", 0.625, 0.375, 0.2143], ["As", 0.875, 0.125, 0.2143], ["As", 0.625, 0.875, 0.2143], ["As", 0.875, 0.625, 0.2143], ["In", 0.0, 0.25, 0.1715], ["In", 0.25, 0.0, 0.1715], ["In", 0.0, 0.75, 0.1715], ["In", 0.25, 0.5, 0.1715], ["In", 0.5, 0.25, 0.1715], ["In", 0.75, 0.0, 0.1715], ["In", 0.5, 0.75, 0.1715], ["In", 0.75, 0.5, 0.1715], ["As", 0.125, 0.125, 0.1286], ["As", 0.375, 0.375, 0.1286], ["As", 0.125, 0.625, 0.1286], ["As", 0.375, 0.875, 0.1286], ["As", 0.625, 0.125, 0.1286], ["As", 0.875, 0.375, 0.1286], ["As", 0.625, 0.625, 0.1286], ["As", 0.875, 0.875, 0.1286], ["In", 0.0082, 0.9917, 0.0878], ["In", 0.2424, 0.2556, 0.0843], ["In", 0.0034, 0.4964, 0.0847], ["In", 0.2504, 0.7472, 0.0852], ["In", 0.5022, 0.9965, 0.0851], ["In", 0.7509, 0.2493, 0.0886], ["In", 0.4906, 0.5113, 0.0876], ["In", 0.7461, 0.7521, 0.0843], ["As", 0.1003, 0.3561, 0.0372], ["As", 0.3799, 0.1311, 0.0449], ["As", 0.1228, 0.8685, 0.0411], ["As", 0.3666, 0.6186, 0.0389], ["As", 0.6165, 0.3766, 0.0508], ["As", 0.8776, 0.1185, 0.0516], ["As", 0.6205, 0.8745, 0.0359], ["As", 0.8721, 0.6216, 0.0425], ["In", 0.9632, 0.2135, 0.9926], ["In", 0.2447, 0.0142, 0.0064], ["In", 0.9751, 0.762, 0.9994], ["In", 0.2501, 0.4669, 0.0018], ["In", 0.5156, 0.2501, 0.0045], ["In", 0.7538, 0.017, 0.0027], ["In", 0.4643, 0.7695, 0.9971], ["In", 0.7574, 0.4668, 0.0085], ["B", 0.3553, 0.2366, 0.8203], ["B", 0.2575, 0.0723, 0.8005], ["N", 0.0264, 0.725, 0.7086], ["B", 0.4527, 0.7677, 0.5287], ["B", 0.3544, 0.8657, 0.9409], ["B", 0.1034, 0.4685, 0.6613], ["N", 0.1081, 0.7728, 0.8713], ["O", 0.6071, 0.3678, 0.7963], ["B", 0.1869, 0.8288, 0.6436], ["N", 0.9195, 0.3723, 0.5754], ["N", 0.8733, 0.0279, 0.6855], ["B", 0.1986, 0.7086, 0.8637], ["N", 0.3899, 0.02, 0.6796], ["N", 0.2526, 0.3875, 0.5961], ["N", 0.9713, 0.9107, 0.7326], ["B", 0.6203, 0.4206, 0.8305], ["O", 0.9593, 0.6676, 0.6049], ["O", 0.3722, 0.4927, 0.5544], ["B", 0.6357, 0.5843, 0.7096], ["O", 0.5089, 0.5249, 0.6392], ["O", 0.3612, 0.2926, 0.6996], ["B", 0.348, 0.4291, 0.4743], ["O", 0.8251, 0.3933, 0.5162], ["N", 0.7661, 0.6938, 0.6196], ["B", 0.2887, 0.7047, 0.6892], ["O", 0.1688, 0.0614, 0.9118], ["B", 0.0529, 0.187, 0.5019], ["N", 0.2097, 0.6232, 0.6979], ["O", 0.716, 0.3751, 0.5704], ["O", 0.8842, 0.3355, 0.4562], ["B", 0.4468, 0.9212, 0.577], ["N", 0.0709, 0.4799, 0.8912], ["B", 0.4334, 0.0034, 0.642], ["N", 0.5188, 0.9829, 0.9139], ["N", 0.069, 0.349, 0.8322], ["B", 0.8696, 0.7197, 0.5167], ["B", 0.2801, 0.4839, 0.5751], ["O", 0.22, 0.6539, 0.5202], ["O", 0.0556, 0.4953, 0.4788], ["B", 0.5697, 0.6195, 0.6428], ["O", 0.4297, 0.1735, 0.5225], ["O", 0.2572, 0.6673, 0.4576], ["N", 0.5268, 0.453, 0.8522], ["B", 0.6353, 0.9521, 0.5855], ["O", 0.7645, 0.9131, 0.5288], ["B", 0.6232, 0.2917, 0.6488], ["B", 0.9298, 0.9741, 0.9601], ["O", 0.7273, 0.4431, 0.8405], ["N", 0.7232, 0.9242, 0.9026], ["B", 0.9717, 0.2748, 0.8287], ["B", 0.0572, 0.0981, 0.8089], ["B", 0.5863, 0.1177, 0.4697], ["O", 0.8803, 0.0737, 0.9631], ["O", 0.3554, 0.8989, 0.9784], ["B", 0.7327, 0.1408, 0.5186], ["O", 0.924, 0.1588, 0.6371], ["O", 0.4514, 0.6043, 0.8992], ["B", 0.1048, 0.0449, 0.9423], ["B", 0.8026, 0.6179, 0.8796], ["B", 0.6214, 0.9545, 0.9073], ["O", 0.0269, 0.0067, 0.7894], ["B", 0.1367, 0.3651, 0.5973], ["N", 0.4924, 0.2681, 0.9482], ["B", 0.8799, 0.1188, 0.7109], ["N", 0.8227, 0.3138, 0.9733], ["B", 0.1763, 0.6525, 0.5552], ["B", 0.0579, 0.7182, 0.6033], ["B", 0.7576, 0.6542, 0.6585], ["N", 0.1265, 0.1158, 0.5226], ["B", 0.7763, 0.9638, 0.4951], ["O", 0.296, 0.9177, 0.9149], ["N", 0.2407, 0.3951, 0.4849], ["B", 0.5566, 0.4268, 0.6483], ["B", 0.381, 0.303, 0.9479], ["N", 0.4159, 0.3283, 0.8082], ["B", 0.1244, 0.6205, 0.9508], ["O", 0.4793, 0.8162, 0.4955], ["B", 0.8185, 0.3835, 0.5549], ["B", 0.8889, 0.2419, 0.6604], ["O", 0.1489, 0.8351, 0.7515], ["N", 0.6499, 0.6267, 0.6719], ["B", 0.9995, 0.3129, 0.5535], ["N", 0.9086, 0.8467, 0.8781], ["O", 0.0678, 0.0575, 0.5838], ["O", 0.3088, 0.2895, 0.9191], ["O", 0.8894, 0.3464, 0.6453], ["N", 0.2926, 0.1212, 0.4746], ["B", 0.6658, 0.7462, 0.607], ["O", 0.5367, 0.5762, 0.7262], ["O", 0.7257, 0.5484, 0.729], ["B", 0.0819, 0.4102, 0.864], ["N", 0.3572, 0.1025, 0.897], ["B", 0.2043, 0.9345, 0.7547], ["B", 0.2989, 0.0124, 0.7011], ["N", 0.3618, 0.4899, 0.7133], ["O", 0.758, 0.1982, 0.5503], ["N", 0.3843, 0.955, 0.6092], ["O", 0.7488, 0.9221, 0.4616], ["B", 0.106, 0.418, 0.8005], ["O", 0.556, 0.6931, 0.4494], ["O", 0.2132, 0.57, 0.9559], ["O", 0.3967, 0.6844, 0.6986], ["B", 0.4615, 0.5588, 0.8611], ["B", 0.9382, 0.4713, 0.766], ["O", 0.8946, 0.5752, 0.8879], ["O", 0.9765, 0.7339, 0.5049], ["O", 0.7908, 0.6873, 0.4925], ["B", 0.8982, 0.3344, 0.495], ["B", 0.2703, 0.9703, 0.6004], ["N", 0.347, 0.2268, 0.6339], ["O", 0.3931, 0.3839, 0.4431], ["B", 0.3793, 0.6847, 0.9061], ["O", 0.3493, 0.3478, 0.9821], ["O", 0.9133, 0.1004, 0.7469], ["O", 0.5396, 0.9789, 0.5677], ["O", 0.5659, 0.7025, 0.6167], ["B", 0.2567, 0.5463, 0.8266], ["O", 0.4149, 0.8296, 0.5577], ["B", 0.0535, 0.8211, 0.7319], ["B", 0.9226, 0.0522, 0.6502], ["B", 0.3083, 0.3036, 0.6135], ["O", 0.0596, 0.4081, 0.6228], ["B", 0.8326, 0.4058, 0.9456], ["B", 0.7591, 0.8312, 0.5551], ["O", 0.9853, 0.9714, 0.6344], ["O", 0.8681, 0.2247, 0.6974], ["O", 0.1636, 0.1234, 0.8138], ["O", 0.2501, 0.0228, 0.5662], ["N", 0.5122, 0.3217, 0.6575], ["B", 0.9588, 0.4859, 0.8996], ["B", 0.4255, 0.4212, 0.834], ["O", 0.4139, 0.5116, 0.4903], ["O", 0.0289, 0.962, 0.9428], ["O", 0.1126, 0.7316, 0.5695], ["O", 0.0427, 0.5571, 0.6699], ["N", 0.1957, 0.4275, 0.6758], ["O", 0.304, 0.2551, 0.8551], ["B", 0.0933, 0.6362, 0.693], ["B", 0.5376, 0.1886, 0.5316], ["O", 0.3496, 0.136, 0.8027], ["N", 0.2153, 0.0034, 0.7229], ["O", 0.6764, 0.1988, 0.6378], ["B", 0.7284, 0.242, 0.9638], ["B", 0.186, 0.1198, 0.4879], ["N", 0.3593, 0.5158, 0.8414], ["O", 0.7735, 0.4973, 0.9524], ["B", 0.9696, 0.0056, 0.7566], ["O", 0.9804, 0.9112, 0.4771], ["O", 0.254, 0.9667, 0.788], ["O", 0.863, 0.4792, 0.7947], ["B", 0.2033, 0.7094, 0.487], ["B", 0.6195, 0.6668, 0.8545], ["O", 0.2001, 0.4734, 0.8034], ["O", 0.4554, 0.6564, 0.5327], ["O", 0.5251, 0.6575, 0.8404], ["O", 0.1058, 0.7542, 0.6351], ["B", 0.9047, 0.9203, 0.6995], ["B", 0.4739, 0.0812, 0.9], ["O", 0.4249, 0.8379, 0.4334], ["O", 0.1429, 0.8041, 0.4831], ["O", 0.9781, 0.1662, 0.8232], ["O", 0.4865, 0.3583, 0.7445], ["B", 0.4038, 0.276, 0.6649], ["O", 0.8694, 0.3171, 0.8323], ["O", 0.2043, 0.6433, 0.8325], ["B", 0.4098, 0.5585, 0.5263], ["B", 0.6336, 0.0951, 0.6302], ["O", 0.1987, 0.5618, 0.5768], ["B", 0.8568, 0.7007, 0.5936], ["B", 0.2535, 0.5073, 0.6961], ["O", 0.4813, 0.0703, 0.4686], ["B", 0.0104, 0.8097, 0.8737], ["N", 0.8466, 0.6396, 0.6844], ["B", 0.4308, 0.5851, 0.7137], ["B", 0.5714, 0.2314, 0.9215], ["B", 0.502, 0.0717, 0.6877], ["N", 0.5409, 0.0509, 0.6482], ["O", 0.6808, 0.1721, 0.9901], ["N", 0.9826, 0.2743, 0.5154], ["B", 0.0311, 0.8192, 0.4888], ["N", 0.7156, 0.6733, 0.8708], ["O", 0.69, 0.0341, 0.6037], ["B", 0.077, 0.9869, 0.6136], ["N", 0.1797, 0.9332, 0.6227], ["O", 0.2665, 0.8003, 0.6684], ["O", 0.2845, 0.7075, 0.8898], ["O", 0.5695, 0.2479, 0.5622], ["B", 0.3968, 0.1193, 0.4907], ["O", 0.635, 0.1288, 0.4363], ["O", 0.6685, 0.3983, 0.646], ["N", 0.837, 0.7434, 0.5559], ["B", 0.4856, 0.7779, 0.4592], ["O", 0.9168, 0.517, 0.7324], ["O", 0.0354, 0.6728, 0.9532], ["O", 0.8044, 0.0771, 0.4987], ["O", 0.6818, 0.2531, 0.9293], ["B", 0.9194, 0.7296, 0.6904], ["O", 0.1204, 0.1056, 0.9751], ["O", 0.0399, 0.4251, 0.7697], ["B", 0.1497, 0.0667, 0.5581], ["B", 0.8199, 0.4121, 0.8214], ["B", 0.2757, 0.0264, 0.9072], ["B", 0.3233, 0.2171, 0.8896], ["B", 0.8152, 0.8844, 0.889], ["B", 0.8291, 0.5657, 0.7157], ["B", 0.1488, 0.451, 0.4831], ["O", 0.8766, 0.8296, 0.6799], ["B", 0.4029, 0.3788, 0.7201], ["N", 0.0947, 0.1636, 0.4629], ["O", 0.0999, 0.298, 0.5699], ["B", 0.6792, 0.2724, 0.5631], ["O", 0.5464, 0.1173, 0.716], ["O", 0.4046, 0.7613, 0.937], ["O", 0.5426, 0.1712, 0.8909], ["N", 0.6768, 0.8411, 0.5832], ["O", 0.9117, 0.4005, 0.9188], ["B", 0.5049, 0.3456, 0.7813], ["O", 0.879, 0.8885, 0.9786], ["N", 0.6219, 0.1539, 0.5055], ["B", 0.9457, 0.3765, 0.6151]]}, "definitions": "The barrier for holes is the channel's valence edge less the insulator's, and that for electrons is the insulator's conduction edge less the channel's. By our own rule, the glass's valence edge passes over one filled level for every 20 anions, which in oxides usually puts it 0.2 to 0.7 eV under the highest, and with nitrogen can put it further. Its conduction edge passes over up to as many empty levels that are spread over fewer than ten atoms.", "notes_on_the_results": {"why_null": "Most of this design's stacks have no gap, so charge can cross their interfaces and pin the line-up. The mean barriers are left null, as are those of each stack with no gap."}, "run_times": ["r²SCAN and HSE06 on the channel's crystal in our DFT code (8 atoms): 52 s on 16 vCPUs (AMD EPYC).", "melt, quench and vibrations of the glass with PET-MAD, 6 runs (136 atoms): 3,403 to 3,578 s each on 4 vCPUs (AMD EPYC).", "r²SCAN relaxation of the glass in our DFT code, 6 runs (136 atoms): 225 to 454 s each on 16 vCPUs (AMD EPYC).", "levels of the glass in our DFT code, once with HSE06 and twice with dielectric-dependent PBE0, 6 runs (136 atoms): 219 to 426 s each on 16 vCPUs (AMD EPYC, Intel Xeon).", "melt and quench of the insulator on the channel with PET-MAD, 10 runs (308 atoms): 629 to 2,347 s each on 16 vCPUs (AMD EPYC, Intel Xeon).", "r²SCAN relaxation of the stack in our DFT code, 10 runs (308 atoms): 593 to 1,280 s each on 16 vCPUs (Intel Xeon)."]}